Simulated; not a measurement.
{"formula": "BaFe(AsO4)2", "space_group": "C2", "property": "lattice thermal conductivity", "of": {"temperature_K": 300}, "method": {"name": "harmonic phonons by finite displacements in r²SCAN+U", "program": "Our DFT code for the forces and phonopy 4.13 for the interpolation, with our own scripts for the force constants and sums", "known_error": "In our tests of r²SCAN, 11 of 136 crystals with a measured structure had an imaginary mode, and in 7 crystals whose lowest mode was at 20i to 73i cm⁻¹, VASP's lay within 9 cm⁻¹ of it."}, "notes": ["Wavevectors q are in the reciprocal axes of the conventional cell.", "The remaining notes are on the crystal's structure and ground state.", "In our tests on oxides, the gap in r²SCAN with a U missed measured ones by 0.5 eV on average, and was about as often too wide as too narrow.", "r²SCAN+U can choose the wrong magnetic order, or give one to a crystal that really has none."], "caution": "Some of these results are doubtful; see the notes after them.", "values": {"conductivity_W_per_m_K": null}, "structure": {"cell": {"a": 8.504, "b": 5.015, "c": 8.554, "beta": 112.13}, "sites": [["Ba", "2a", 0, 0, 0], ["Fe", "2b", 0, 0.5409, 0.5], ["As", "4c", 0.2486, 0.512, 0.2814], ["O", "4c", 0.0635, 0.1911, 0.6358], ["O", "4c", 0.0888, 0.6532, 0.3218], ["O", "4c", 0.2019, 0.5392, 0.074], ["O", "4c", 0.2197, 0.6901, 0.6601]], "relaxed_in": "r²SCAN+U (U = 2.5 eV on Fe)", "starting_structure": "a calculated one from the Alexandria database"}, "ground_state": {"method": "r²SCAN+U", "program": "our DFT code", "energy_above_hull_meV_per_atom": 141, "magnetic_order": "ferromagnetic", "kind_of_order_is_decided_in_this_method": false}, "notes_on_the_results": {"notes": ["No conductivity was calculated, since the Boltzmann equation needs every phonon to be real.", "There are imaginary modes at 4 of the 6 wavevectors that were calculated. The lowest calculated mode is 37i cm⁻¹ at the zone-boundary point q = (1, 0, 0). It has 46% of its kinetic energy on O, 32% on Ba and 17% on As. O moves furthest. So the crystal would distort at 0 K, unless zero-point motion prevents it. Heat can make such a structure stable, which harmonic phonons can't show.", "The remaining notes are on the crystal's structure and ground state.", "The crystal's relaxation began in space group R32 with 12 atoms in the primitive cell, and didn't keep that symmetry.", "The magnetic order is undecided, since the lowest states are too close to rank with confidence."]}, "run_times": {"this_property": ["Our DFT code, r²SCAN+U single point, 166 runs (spin-polarised): from 13 s (12 atoms, 192 k-points) to 2.6 min (24 atoms, 96 k-points) on 16 vCPUs, summing to 2.3 h.", "Our DFT code, PBEsol+U single point (12 atoms, 64 k-points, spin-polarised): 21 s on 4 vCPUs (Intel Xeon).", "Our DFT code, PBEsol+U single point (12 atoms, 256 k-points, spin-polarised): 37 s on 16 vCPUs (Intel Xeon).", "Our DFT code, PBEsol+U relaxation (12 atoms, 108 k-points, spin-polarised, 11 steps): 14 s on 16 vCPUs (AMD EPYC).", "Our DFT code, PBEsol+U single point with band energies, 3 runs (12 atoms, 256 k-points, spin-polarised): from 13 s (bands at 11 k-points) to 28 s (bands at 234 k-points) on 16 vCPUs (Intel Xeon), summing to 63 s.", "Our DFT code, PBEsol+U DFPT permittivity and Born charges with their ground state (12 atoms, 256 k-points, further k-points of its own for the field's response, spin-polarised): 3.1 min on 16 vCPUs (Intel Xeon).", "phonopy, phonon spectrum and thermal properties from given force constants (12 atoms): 4 s on 4 vCPUs (AMD EPYC).", "phonopy, phonon density of states from given force constants (12 atoms): 2 s on 4 vCPUs (AMD EPYC).", "Together these used 38 vCPU-hours."]}}